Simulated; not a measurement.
{"formula": "SrPd2SiP", "space_group": "I4mm", "property": "relaxed structure and formation energy", "method": {"name": "r²SCAN", "program": "dft", "known_error": "On compounds other than oxides and halides in our tests, it missed measured formation enthalpies by 0.06 eV per atom and volumes by 1.6% on average. Its competing phases and elements may have used any of our builds. Put on one zero, their energies agreed within 0.13 meV per atom in nine of ten, but about one magnetic run in fifty ended in another state."}, "notes": ["A learned potential took the relaxation's first steps, and DFT finished it. No distortion of lower symmetry was looked for, except any that an order of spins or orbitals brings, so the crystal may be unstable against one.", "The hull is built from a list of measured and predicted phases of these elements, in the same method. Most of those were relaxed by a learned potential and then loosely by DFT, which in a few left the potential's cell as it was.", "In our tests the cohesive energies of 22 transition metals missed by 0.4 eV per atom on average, and a compound carries its elements' errors in proportion.", "The states at the Fermi level are averaged over about 0.1 eV.", "Our list of phases has no other structure of this formula, so none was compared."], "structure": {"cell": {"a": 4.253, "c": 9.927}, "sites": [["Sr", "2a", 0, 0, 0], ["Pd", "4b", 0, 0.5, 0.2487], ["Si", "2a", 0, 0, 0.3752], ["P", "2a", 0, 0, 0.6081]], "relaxed_in": "r²SCAN", "before_relaxation": {"source": "a calculated one from the Open Quantum Materials Database", "space_group": "I4mm", "cell": {"a": 4.29, "c": 9.919}, "sites": [["Sr", "2a", 0, 0, 0], ["Pd", "4b", 0, 0.5, 0.2486], ["Si", "2a", 0, 0, 0.3763], ["P", "2a", 0, 0, 0.6108]]}}, "values": {"formation_energy_eV_per_atom": -0.869, "energy_above_hull_meV_per_atom": 63, "cohesive_energy_eV_per_atom": 4.48, "band_gap_eV": 0.0, "states_at_fermi_level_per_eV_per_atom": 0.41, "unenhanced_sommerfeld_coefficient_mJ_per_K2_per_mol_of_atoms": 0.96, "density_g_per_cm3": 6.65, "volume_Å3_per_atom": 17.96, "magnetic_order": "none", "dimensions_of_bonding": 3, "is_polar": true, "nearest_neighbours_Å": {"Si–P": 2.31, "Pd–Si": 2.47, "Sr–P": 3.19}, "neighbours": {"Sr": "4 P at 3.19 Å [SrP₄, all to one side, with angles of 84 and 141°; 1 more P at 3.89 Å]", "Pd": "2 Si at 2.47 Å, 2 P at 2.54 Å and 4 Pd at 3.01 Å", "Si": "1 P at 2.31 Å and 4 Pd at 2.47 Å", "P": "1 Si at 2.31 Å, 4 Pd at 2.54 Å and 4 Sr at 3.19 Å"}, "shortest_distances_of_other_pairs_Å": {"Sr–Si": 3.25, "Sr–Pd": 3.26}, "lowest_mixture_of_other_formulas": [{"formula": "Pd2Si", "space_group": "P-62m", "share_of_atoms": 0.5, "formation_energy_eV_per_atom": -0.683, "structure_is_from": "the Materials Project"}, {"formula": "Sr4SiP4", "space_group": "P-43n", "share_of_atoms": 0.3, "formation_energy_eV_per_atom": -1.222, "structure_is_from": "the Materials Project"}, {"formula": "SrPdP", "space_group": "P6_3/mmc", "share_of_atoms": 0.2, "formation_energy_eV_per_atom": -1.117, "structure_is_by_analogy": true}], "energy_above_that_mixture_meV_per_atom": 63}, "notes_on_the_results": {"notes": ["Through its 4 P, Sr shares edges with 4 Sr, and corners with 4 Sr (Sr–P–Sr 141°). That count leaves out Pd and Si.", "The formation energy is relative to fcc Sr (ferromagnetic in r²SCAN, unlike the real metal; the moments lower that metal by about 8 meV per Sr atom), fcc Pd (ferromagnetic in r²SCAN, unlike the real metal; the moments lower that metal by about 10 meV per Pd atom), diamond Si and black P (measured enthalpies usually start from red P or else from white P, which lies higher).", "No lower state came from starting with parallel spins."]}, "run_times": {"relaxation_and_ground_state": ["The learned potential PET-MAD, first guess at the structure, which DFT may not use (5 atoms): 11 s on 4 vCPUs (AMD EPYC).", "r²SCAN single point, 5 runs (5 atoms): from 6 s (400 k-points, light settings) to 12 s (972 k-points) on 4 vCPUs (AMD EPYC), summing to 42 s.", "r²SCAN relaxation (5 atoms, 400 k-points, 5 steps): 13 s on 4 vCPUs (AMD EPYC).", "r²SCAN single point with band energies (5 atoms, 512 k-points, bands at 210 k-points): 15 s on 4 vCPUs (AMD EPYC).", "Together these used 5.4 vCPU-minutes."]}}